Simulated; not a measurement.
{"material": "amorphous Al₅₁Ta₄₉ oxide", "nominal_atomic_percent": {"Al": 17.06, "O": 66.56, "Ta": 16.39}, "how_its_cells_were_made": "The learned potential PET-MAD-S 1.6 cooled 6 melts of about 102 atoms (starting temperature 3900 to 4300 K) at 85 to 94 K/ps, with its pressure corrected to DFT's, to 45% of their starting temperature, and then to 300 K in a few ps. VASP, in r²SCAN+rVV10 without spin, then relaxed each glass's atoms and volume at 0 K. Springs kept the hot anions from pairing. So fast a quench leaves more disorder than a real glass has, and the composition may really crystallise or unmix.", "cell": "Number 6 of 6. One cell's values scatter about the glass's.", "atoms_in_the_cell": {"Al": 17, "O": 68, "Ta": 17}, "structure": {"method": "A learned potential's quench, last relaxed in r²SCAN+rVV10 by our DFT code.", "cubic_cell_side_angstrom": 11.031, "positions_angstrom": {"Al": [[1.46, 3.95, 8.82], [5.96, 2.82, 8.91], [8.9, 3.98, 2.78], [6.12, 7.48, 3.04], [1.07, 5.82, 4.77], [10.13, 1.92, 10.43], [5.66, 9.08, 6.77], [7.28, 1.94, 0.73], [9.1, 5.0, 10.64], [4.06, 7.85, 9.5], [1.86, 10.62, 2.98], [8.1, 7.84, 5.77], [2.37, 6.47, 7.32], [4.08, 0.53, 5.2], [5.22, 6.59, 5.54], [8.52, 6.68, 1.46], [7.95, 10.75, 10.07]], "O": [[10.28, 2.95, 3.01], [1.53, 4.81, 10.38], [6.79, 7.23, 4.65], [6.29, 10.66, 10.59], [2.8, 10.25, 4.57], [1.52, 7.08, 1.61], [6.14, 2.9, 10.76], [0.8, 6.19, 6.48], [5.46, 3.71, 2.75], [8.83, 6.37, 6.44], [4.74, 1.52, 8.96], [10.63, 6.12, 3.91], [0.35, 1.69, 0.7], [3.01, 7.05, 10.79], [4.48, 6.99, 3.53], [0.61, 8.7, 10.55], [9.32, 5.17, 1.61], [4.28, 5.01, 0.75], [1.67, 7.47, 4.37], [7.67, 3.33, 1.66], [6.77, 0.78, 1.89], [6.79, 6.28, 1.94], [7.38, 9.33, 6.43], [10.65, 0.93, 9.04], [9.58, 8.56, 5.05], [10.01, 3.58, 10.5], [10.92, 6.7, 8.85], [1.53, 4.56, 2.27], [5.06, 9.42, 8.41], [7.82, 4.17, 4.17], [5.34, 4.71, 5.51], [4.3, 2.43, 5.28], [2.22, 2.67, 6.9], [8.13, 7.68, 8.88], [3.17, 9.19, 2.37], [1.63, 1.34, 3.28], [2.02, 4.31, 4.78], [9.1, 0.49, 6.03], [2.94, 7.76, 8.21], [0.66, 0.23, 6.71], [3.78, 9.24, 10.64], [10.26, 9.14, 7.99], [5.93, 4.5, 8.45], [9.4, 6.8, 10.96], [6.06, 7.06, 7.11], [5.97, 9.07, 2.35], [2.59, 0.03, 9.41], [6.93, 1.67, 4.89], [0.51, 9.51, 3.06], [1.78, 10.65, 1.07], [8.13, 10.98, 8.34], [8.53, 1.24, 10.77], [7.28, 5.29, 10.76], [6.87, 2.04, 7.59], [5.55, 7.0, 9.78], [4.6, 0.43, 3.43], [9.04, 8.0, 2.43], [3.48, 6.08, 5.96], [2.66, 2.66, 1.06], [3.33, 0.32, 6.83], [2.74, 4.79, 7.88], [4.51, 8.41, 5.61], [9.06, 9.6, 10.67], [5.53, 10.82, 6.02], [4.12, 0.57, 0.49], [8.67, 5.16, 8.81], [11.01, 3.99, 7.86], [1.84, 2.33, 9.44]], "Ta": [[2.39, 5.49, 0.79], [10.01, 10.91, 7.58], [2.08, 8.63, 0.6], [4.63, 10.8, 9.63], [6.18, 3.35, 4.43], [2.23, 1.21, 0.03], [10.13, 5.63, 7.59], [7.24, 0.59, 6.47], [9.81, 8.2, 9.69], [10.5, 8.02, 3.59], [5.28, 10.76, 1.9], [3.34, 4.02, 6.03], [6.07, 4.54, 1.02], [0.93, 2.74, 2.3], [1.98, 1.03, 7.76], [6.81, 6.19, 8.71], [3.26, 8.38, 4.15]]}}, "density": {"method": "The volume that VASP's r²SCAN+rVV10 gave after the learned potential's quench.", "known_error": "It was 4% from the measured density (root mean square) in 45 oxide glasses and dense films.", "g_per_cm3": 5.72}, "thermal_conductivity": {"method": "Calculated by the harmonic theory of Allen and Feldman, in r²SCAN+rVV10 without spin, by our plane-wave PAW DFT code. That relaxed the cell's atoms again at its volume, to 0.003 eV/Å, and found its force constants by perturbation theory, at 500 eV and Γ. They were interpolated to 4×4×4 wavevectors, with the long-ranged forces of the Born charges. A mode's diffusivity sums its couplings to the others by the heat flux, and we gave that sum's delta function a Gaussian's standard deviation of 1.2 meV, which is four spacings of the lower half of the modes. The modes have Bose–Einstein statistics, and the structure is frozen at every temperature. Anharmonicity, the long free paths of sound waves, any electrons' heat and a film's interfaces are left out.", "known_error": "It usually reads low, and it failed its check on films. For about 55 bulk oxide glasses at room temperature, it gave a median 0.8 of the measured value, and 0.65 to 1.1 for eight in ten. About a quarter of those were measured as diffusivities, which we multiplied by our own heat capacities. For 19 oxide and nitride films the median was 0.8 too, but that range was 0.5 to 1.6, and it predicted the changes between one laboratory's films no better than assuming none. In–Zn and In–Ga–Zn oxides read 0.45 to 0.75, and no oxide of Hf or Zr could be checked. Other temperatures are nearly unchecked, and the cold values can be much lower still, as Si₃N₄'s was at 100 K.", "at_300_k_w_per_m_k": 0.728, "along_x_y_and_z_at_300_k_w_per_m_k": [0.698, 0.778, 0.708], "by_temperature_w_per_m_k": {"100 K": 0.35, "150 K": 0.489, "200 K": 0.592, "250 K": 0.67, "300 K": 0.728, "400 K": 0.806, "500 K": 0.852, "600 K": 0.881}}, "dielectric_response": {"method": "Perturbation theory in r²SCAN+rVV10 by our DFT code, on a shifted 2×2×2 mesh, with the ions' part from the harmonic modes at Γ. One soft mode can dominate that part in a cell.", "known_error": "These weren't themselves checked against measurements. In 356 oxide cells both constants were a median 2% above those of a method in VASP, whose static constant erred by about 25% against measured oxides. That one was 1.6 to 1.8 times too high for five of nine films with much La or Zr, and only 0.4 to 0.6 of the four highest measured constants, those of Nb₂O₅, SrTa₂O₆, LaLuO₃ and a bismuth borate.", "electronic_dielectric_constant": 3.46, "static_dielectric_constant": 12.3, "mean_born_charges_e": {"Al": 3.07, "O": -2.11, "Ta": 5.37}}, "run_times": ["r²SCAN+rVV10 relaxation, perturbation theory with a field and Allen–Feldman sums in our DFT code (102 atoms): 491 s on 16 vCPUs (AMD EPYC)."]}